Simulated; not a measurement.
{"formula": "CaAu2F12", "space_group": "C2", "property": "large polarons", "method": {"name": "r²SCAN+rVV10, by Fröhlich's model and Feynman's solution of it, from the band masses, the Born charges and the vibrations at Γ, with the response to a field in r²SCAN", "program": "dft", "known_error": "In our tests on six simple semiconductors and halides, the electrons' coupling lay within 20% of the value that follows from measurements in five (listed by Devreese, arXiv:cond-mat/0004497) and was half of it in CuCl (whose measured phonon we took from memory), and holes, edges of d or f bands and compounds of Pb, Bi or Po weren't tested."}, "notes": ["Spin–orbit coupling is left out. Where an edge is made of the levels of Au, other than s levels, it can change that carrier's mass severalfold, and the other values change with the mass.", "Masses are in electron masses, at the polar phonons' energy from each band edge, and α is the Fröhlich coupling. The model leaves out short-range forces, which can trap a carrier whatever its α.", "Here k is in the reciprocal vectors of the cell that is given.", "The remaining notes are on the crystal's structure and ground state.", "In our tests on compounds of Rh, Ir, Pd, Pt or Au with oxygen or a halogen, the gap in r²SCAN+rVV10 was typically 30 to 50% narrower than HSE06's, which may itself be too wide."], "caution": "Some of these results are doubtful; see the notes after them.", "values": {"electron_frohlich_coupling": null, "electron_polaron_binding_meV": null, "electron_polaron_mass_m_e": null, "hole_frohlich_coupling": null, "hole_polaron_binding_meV": null, "hole_polaron_mass_m_e": null, "mean_longitudinal_polar_phonon_meV": 41}, "structure": {"cell": {"a": 5.104, "b": 8.717, "c": 9.591, "beta": 100.35}, "sites": [["Ca", "2a", 0, 0, 0], ["Au", "4c", 0.0849, 0.6629, 0.2642], ["F", "4c", 0.0921, 0.5033, 0.8614], ["F", "4c", 0.1221, 0.8126, 0.8616], ["F", "4c", 0.146, 0.1734, 0.8567], ["F", "4c", 0.1865, 0.6542, 0.6277], ["F", "4c", 0.2171, 0.0135, 0.6218], ["F", "4c", 0.2414, 0.32, 0.6213]], "relaxed_in": "r²SCAN+rVV10", "starting_structure": "a guess, made by putting other elements into another crystal's structure, and relaxing or resizing it with learned potentials"}, "ground_state": {"method": "r²SCAN+rVV10", "program": "dft", "energy_above_hull_meV_per_atom": 0, "magnetic_order": "none"}, "notes_on_the_results": {"notes": ["ε∞ is 2.63 and ε₀ is 4.05, and 1/ε∞ − 1/ε₀, as a mean over directions, is 0.134. The longitudinal polar modes that screen most lie between 11 and 84 meV. One mean stands for them only roughly.", "Electrons, at the zone-boundary point k = (0, 1, 0): the conductivity mass is 3.5, and α uses ⟨√m⟩² = 4.2. Summed over the polar modes, α is 5.32, and with a mean phonon of 41 meV the length √(ħ/2mω) is 4.7 Å. The polaron is bound by 236 meV, and its mass is 42. With the band's anisotropy, the coupling is taken to add to the polaron's mass as α = 6.77 would in a round band. By direction and band, the masses run from about 1.7 to 13 or more, so one mass stands for them only roughly. The polaron's mass is unsure, since at so strong a coupling it rises steeply with any error in α, and the carrier may trap itself. None of these numbers for the electrons counts as a value, since in r²SCAN+rVV10 another valley at the zone-boundary point k = (0.5, 0.5, 0), or a flat stretch of the band, lies within 0.05 eV of their edge, and the model leaves that out.", "Holes, at the zone-boundary point k = (0.5, 0.5, 0): the conductivity mass is 7.8, and α uses ⟨√m⟩² = 11. Summed over the polar modes, α is 8.59, and with a mean phonon of 41 meV the length √(ħ/2mω) is 2.9 Å. The polaron is bound by 438 meV, and its mass is 1400. With the band's anisotropy, the coupling is taken to add to the polaron's mass as α = 10.88 would in a round band. By direction and band, the masses run from about 4.2 to 56 or more, so one mass stands for them only roughly. The polaron's binding and mass are unsure, since so strongly coupled a carrier may well trap itself and hop, which a large polaron's model doesn't describe. None of these numbers for the holes counts as a value, since in r²SCAN+rVV10 another valley at a point near k = (0.48, 0.31, −0.09), or a flat stretch of the band, lies within 0.05 eV of their edge, and the model leaves that out.", "The remaining notes are on the crystal's structure and ground state.", "The crystal's relaxation began in space group P1 with 15 atoms in the primitive cell, and ended within 0.03 Å of the higher symmetry of space group C2.", "An estimate puts this formula's other structure higher. It rests on a stored DFT result in the DFT code's r²SCAN, shifted by a fit to the scale of the DFT code's r²SCAN+rVV10. Only the shift depends on a structure that a learned potential relaxed."]}, "run_times": {"this_property": ["r²SCAN+rVV10 finite-difference Γ-point phonons with their ground state (15 atoms, 96 k-points): 15 min on 16 vCPUs (Intel Xeon).", "r²SCAN DFPT permittivity and Born charges with their ground state (15 atoms, 96 k-points, further k-points of its own for the field's response): 52 s on 16 vCPUs (Intel Xeon).", "r²SCAN+rVV10 single point with band energies, 7 runs (15 atoms, 60 k-points): from 12 s (bands at 14 k-points) to 44 s (bands at 189 k-points) on 16 vCPUs (Intel Xeon), summing to 2.9 min.", "Together these used 5.1 vCPU-hours."]}}